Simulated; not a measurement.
{"formula": "Y3Ni8Rh", "space_group": "R-3m", "property": "electric field gradients and quadrupole couplings", "method": {"name": "r²SCAN", "program": "our DFT code", "known_error": "In our tests on 74 crystals, none a known magnet or with a U, 83 quadrupole couplings lay typically 10% from the measured ones, but small ones can be far off, and in four salts with nearly degenerate d orbitals Fe's Mössbauer splittings were mostly 1.6 to 3 times too large."}, "notes": ["The gradients are for atoms at rest. Vzz is the tensor's principal value of largest size. A coupling is the size of eQVzz/h, for the isotope's tabulated quadrupole moment Q (Stone, IAEA, INDC(NDS)-0833, 2021). A site's number counts its element's sites in the structure's order.", "The gradients are those of the magnetic state, whose order, uneven filling of the orbitals or slight distortion can give a site a gradient or an asymmetry that the structure's symmetry forbids. Where it makes a site's atoms differ, the largest is given. An NQR line leaves out the hyperfine field of that order, which would split it."], "caution": "Some of these results are doubtful; see the notes after them.", "values": {"sites": {"Y1": {"Vzz_1e21_V_per_m2": 7.41, "asymmetry": 0.0}, "Y2": {"Vzz_1e21_V_per_m2": 1.64, "asymmetry": 0.0}, "Ni1": {"Vzz_1e21_V_per_m2": 1.28, "asymmetry": 0.0, "Vzz_axis": "along c", "isotope": "61Ni", "quadrupole_coupling_size_MHz": 5.01, "highest_NQR_line_MHz": 2.5}, "Ni2": {"Vzz_1e21_V_per_m2": -2.45, "asymmetry": 0.6, "Vzz_axis": "at 34° to its shortest bond (to Ni)", "isotope": "61Ni", "quadrupole_coupling_size_MHz": 9.58, "highest_NQR_line_MHz": 5.07}, "Rh": {"Vzz_1e21_V_per_m2": -10.6, "asymmetry": 0.0}}}, "structure": {"cell": {"a": 4.923, "c": 24.822}, "sites": [["Y", "3a", 0, 0, 0], ["Y", "6c", 0, 0, 0.1375], ["Ni", "6c", 0, 0, 0.3335], ["Ni", "18h", 0.1654, 0.8346, 0.2547], ["Rh", "3b", 0, 0, 0.5]], "relaxed_in": "r²SCAN", "starting_structure": "a guess, made by putting other elements into another crystal's structure, and relaxing or resizing it with learned potentials"}, "ground_state": {"method": "r²SCAN", "program": "our DFT code", "energy_above_hull_meV_per_atom": 5, "magnetic_order": "ferromagnetic", "kind_of_order_is_decided_in_this_method": false}, "notes_on_the_results": {"notes": ["By Löwdin's projections, Ni1's d orbitals hold 8.86 electrons, and dxy + dx²−y² − (dxz + dyz)/2 − dz² is +0.20, with z along the axis of Vzz; Ni2's d orbitals hold 8.84 electrons, and dxy + dx²−y² − (dxz + dyz)/2 − dz² is +0.08, with z along the axis of Vzz. These counts move charge from anions to cations, so they compare only between sites with like neighbours, and to about 0.03 electron. A positive imbalance makes Vzz more positive, but uneven p orbitals, which aren't counted, often outweigh it.", "The gradient at Ni1 and Ni2 is less sure than the known error says. In our repeats of gradients over 0.3 × 10²¹ V/m² that passed our other checks, our DFT code's and VASP's sizes differed by over a quarter at 17 of 48 sites of Ni and 12 of 44 of Ir, against 4% of all others.", "At Y1, Y2 and Rh, a coarser mesh of k-points may change the gradient by up to a quarter, or by 0.04 × 10²¹ V/m² where it is small.", "The remaining notes are on the crystal's structure and ground state.", "The magnetic order is undecided, since the lowest states are too close to rank with confidence. DFT often gives a metal weak moments that the real one lacks, so this one's may not be real."]}, "run_times": {"this_property": ["Our DFT code, r²SCAN single point with electric field gradients, 2 runs (12 atoms, spin-polarised): 30 s (500 k-points) and 71 s (1,323 k-points) on 16 vCPUs (AMD EPYC).", "Our DFT code, r²SCAN single point (12 atoms, 512 k-points, spin-polarised): 43 s on 16 vCPUs (AMD EPYC).", "Together these used 38 vCPU-minutes."]}}